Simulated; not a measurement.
{"formula": "BaNbS3", "space_group": "P6_3/mmc", "property": "optical response and colour of a metal", "method": {"name": "r²SCAN", "program": "dft", "known_error": "In our tests on 21 metals, its reflectance near 633 nm missed the measured one by 4 percentage points in the median, but by 19 to 28 in copper, TiN and AuAl₂, and in an earlier test by 38 in VN."}, "notes": ["The spectrum is that of independent particles, without local fields or spin–orbit coupling. The free electrons' damping isn't calculated, but taken as 0.1 eV. The transitions between bands are smeared by 0.1 eV, and their lifetimes, which would smooth peaks and dips, are left out.", "A reflectance is a flat surface's at normal incidence, and the colour is that of its mirror reflection in daylight. They and ε are means over polarisations. The film is free-standing and has that mean ε, and the sunlight is AM1.5G. The sphere is far smaller than the wavelength, and a value for a range is a mean over photon energy.", "The lowest plasmon is taken as the first energy at which ε₁ rises through zero with an ε₂ under 2, or under 5 if that zero is sharp. The strongest peak of energy loss can lie far higher."], "structure": {"cell": {"a": 6.924, "c": 5.714}, "sites": [["Ba", "2c", "1/3", "2/3", 0.25], ["Nb", "2a", 0, 0, 0], ["S", "6h", 0.8297, 0.6594, 0.25]], "relaxed_in": "r²SCAN", "starting_structure": "a calculated one from the Materials Project"}, "values": {"unscreened_plasma_energy_of_free_electrons_eV": 2.17, "least_unscreened_plasma_energy_over_polarisations_eV": 1.2, "polarisation_of_plasmon_and_onset": "along c", "lowest_plasmon_eV": 1.27, "interband_onset_eV": null, "width_of_clear_window_above_plasmon_eV": 0.58, "reflectance_percent": {"450 nm": 29, "550 nm": 34, "633 nm": 32, "650 nm": 31}, "permittivity_at_633_nm": {"ε1": 11, "ε2": 5.7}, "interband_ε2": {"0.5 eV": 15, "0.75 eV": 5.2, "1 eV": 2.5, "1.25 eV": 1.9, "1.5 eV": 1.4, "2 eV": 6.3, "3 eV": 4.7, "5 eV": 8.9}, "colour_CIELAB": {"L*": 64, "a*": -3, "b*": 7, "C*": 8}, "sunlight_absorbed_by_an_opaque_piece_percent": 69, "daylight_through_a_10_nm_film_percent": 45, "width_of_hyperbolic_range_eV": 0.4, "absorption_of_a_small_sphere_in_water_um2_per_um3": {"400 to 700 nm": 13, "700 to 1350 nm": 6.4}, "mean_interband_ε2_from_800_to_2500_nm": 4.1}, "ground_state": {"method": "r²SCAN", "program": "dft", "energy_above_hull_meV_per_atom": 18, "magnetic_order": "none"}, "notes_on_the_results": {"notes": ["The free electrons' plasma energy is 2.17 eV (1.2 across c and 3.4 along c). The plasmon is given for light polarised along c, where the crystal conducts best. With the transitions between bands, the lowest plasmon lies at 1.27 eV, where that polarisation's ε₁ rises through zero and ε₂, with the free electrons' part, is 1.2. By axis, the lowest plasmons are: none under 8 eV (a zero at 0.47 eV is too damped) across c and 1.27 eV along c.", "Up to 8 eV, the mean ε₂ of the transitions between bands has local peaks of 8.9 at 2.4 eV, 8.9 at 5.0 eV and 8.3 at 6.2 eV. For light polarised along c, the ε₂ of the transitions between bands is already over 1 at 0.3 eV, the lowest energy that is looked at, so no onset is given. But it falls under 1 higher up. Counting only energies below 5 eV, it stays there longest from 1.16 eV, and that stretch ends at 1.85 eV. It stays under 1 from the plasmon up to 1.85 eV, which is a clear window of 0.58 eV.", "At 633 nm, depending on the polarisation, it reflects 33% across c and 31% along c, a contrast of 3 points by the unrounded values.", "Between 0.5 and 5 eV, a small sphere of it in water absorbs with its most prominent peak at 1.13 eV, where its cross-section for each volume is 23 μm² per μm³ and ε is −3.2 + 1.9i for the polarisation that absorbs most. By 5 eV that cross-section has risen further, to 34. The sphere's plasmon needs ε₁ near −3.5 and a small ε₂.", "From 0.79 eV to 1.19 eV the crystal is hyperbolic: ε₁ is negative for one polarisation and positive for another, and in both larger in size than ε₂. The loss matters least at 1.05 eV, where ε is 6.4 + 2.9i across c and −5.5 + 2.4i along c. Its lower end is set by the positive ε₁, and just beyond it ε is 4.5 + 4.5i across c. Its upper end is set by the negative ε₁, and just beyond it ε is −1.5 + 1.5i along c."]}, "run_times": {"this_property": ["r²SCAN single point with independent-particle optics (10 atoms, 392 k-points, 87 empty bands): 72 min on 4 vCPUs (AMD EPYC)."]}}